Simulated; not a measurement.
{"formula": "MgZnS2", "space_group": "P-4m2", "property": "electronic permittivity and Born charges", "method": {"name": "HSE06 perturbation theory, with the ions held, on the structure from r²SCAN", "program": "dft", "known_error": "In our tests of HSE06 on 19 crystals without moments, the electronic permittivity was typically 2% from the measured one, and at worst 35% too low."}, "notes": ["The indices and the reflectance, at normal incidence, hold well below the gap and above the vibrations, and the polarisability is by Clausius and Mossotti's relation. A single permittivity is a mean over directions, and the single index and the reflectance follow from the mean electronic permittivity. The principal indices are listed lowest first, and the birefringence is their spread.", "Tensors have x along a and y in the plane of a and b, and a Born tensor is that of the atom at its site's listed position, with a row for each direction of the field.", "The structure's stability wasn't tested in HSE06.", "The remaining notes are on the crystal's structure and ground state.", "The gap in r²SCAN is typically 20 to 30% too narrow, by our tests."], "values": {"electronic_permittivity": 4.4, "refractive_index": 2.1, "principal_refractive_indices": [2.081, 2.105, 2.105], "birefringence": 0.024, "reflectance_below_the_gap": 0.125, "electronic_polarisability_Å3_per_formula_unit": 10.7, "electronic_permittivity_tensor": [[4.43, 0, 0], [0, 4.43, 0], [0, 0, 4.33]], "born_charges_e": [{"site": "Mg", "mean": 1.93, "tensor": [[1.82, 0, 0], [0, 1.82, 0], [0, 0, 2.16]]}, {"site": "Zn", "mean": 1.99, "tensor": [[2.11, 0, 0], [0, 2.11, 0], [0, 0, 1.74]]}, {"site": "S", "mean": -1.96, "tensor": [[-2.18, 0, 0], [0, -1.75, 0], [0, 0, -1.95]]}]}, "structure": {"cell": {"a": 3.901, "c": 5.545}, "sites": [["Mg", "1a", 0, 0, 0], ["Zn", "1c", 0.5, 0.5, 0.5], ["S", "2g", 0, 0.5, 0.2626]], "relaxed_in": "r²SCAN", "starting_structure": "a calculated one from the Materials Project"}, "ground_state": {"method": "r²SCAN", "program": "dft", "energy_above_hull_meV_per_atom": 31, "magnetic_order": "none"}, "run_times": {"this_property": ["HSE06 single point (4 atoms, 36 k-points): 5 s on 16 vCPUs (AMD EPYC).", "HSE06 DFPT permittivity and Born charges with their ground state (4 atoms, 36 k-points, 384-point k-mesh for the field's response in a reduced basis, 600-point k-mesh for the sum of the electric susceptibility, 3×3×3 k-mesh for the exact exchange in that response): 3.4 min on 16 vCPUs (AMD EPYC).", "Together these used 56 vCPU-minutes."]}}